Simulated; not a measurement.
{"formula": "Rb2AgCrSe4", "space_group": "Fddd", "property": "Bader charges", "method": {"name": "r²SCAN+rVV10, with Bader's analysis of the density", "program": "our DFT code", "known_error": "In our tests on over 100 crystals, our DFT code's and VASP's mean charges of an element differed by 0.01 e in the median, and by about 0.3 e at most, in perchlorates, where our DFT code's match a calculation with all the electrons."}, "notes": ["A Bader charge is not an oxidation state: in a salt it's usually smaller, and in an alloy it also counts how the atoms share the space.", "Our own script averages the atoms' charges, and gives any maximum of the density on a bond between two like atoms of a non-metal or metalloid to those atoms.", "Electrons between the atoms, as in an electride, count as an atom's unless the density has a maximum there.", "The remaining notes are on the crystal's structure and ground state.", "Without a U, r²SCAN+rVV10 can turn an insulating sulfide or selenide with moments into a metal, as r²SCAN did GaV₄S₈ in our tests, though most such metals had no gap in HSE06 either.", "r²SCAN+rVV10 can give a metal moments that are too large, or that the real one lacks, and can choose the wrong order."], "caution": "The crystal's structure or ground state is in some doubt; see the notes after the results.", "structure": {"origin_choice": 2, "cell": {"a": 6.088, "b": 13.247, "c": 23.617}, "sites": [["Rb", "16g", 0.125, 0.125, 0.4437], ["Ag", "8a", 0.125, 0.125, 0.125], ["Cr", "8b", 0.125, 0.125, 0.625], ["Se", "32h", 0.0839, 0.2737, 0.932]], "relaxed_in": "r²SCAN+rVV10", "starting_structure": "a calculated one, made by putting other elements into a structure from the Materials Project or the Crystallography Open Database and relaxing it with the learned potential PET-OMat"}, "values": {"mean_charges_e": {"Rb": 0.81, "Ag": 0.26, "Cr": 1.16, "Se": -0.76}, "mean_basin_volumes_Å3": {"Rb": 28.1, "Ag": 22.6, "Cr": 11.2, "Se": 37.0}}, "ground_state": {"method": "r²SCAN+rVV10", "program": "our DFT code", "energy_above_hull_meV_per_atom": 96, "magnetic_order": "ferromagnetic", "kind_of_order_is_decided_in_this_method": false}, "notes_on_the_results": {"notes": ["The remaining notes are on the crystal's structure and ground state.", "The magnetic order is undecided, since the lowest states are too close to rank with confidence."]}, "run_times": {"this_property": ["Our DFT code, r²SCAN+rVV10 single point with Bader charges (16 atoms, 240 k-points, spin-polarised): 2.7 min on 16 vCPUs (Intel Xeon)."]}}